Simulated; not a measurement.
{"formula": "Rb2SiBrCl5", "space_group": "I4mm", "property": "spin–orbit splittings at the band edges", "method": {"name": "r²SCAN with spin–orbit coupling", "program": "dft", "known_error": "In our tests on 11 semiconductors with no atom heavier than tellurium, r²SCAN's split-off energies were typically 5% under the measured ones (in Carrier and Wei, arXiv:cond-mat/0403409), while its gaps are usually too narrow, and its spin splittings have had only one test against measurement (Sakano et al., arXiv:1205.3005)."}, "notes": ["The bands, and so the gap, were made self-consistent with spin–orbit coupling, with no atom moved.", "The remaining notes are on the crystal's structure and ground state.", "The gap of a halide in r²SCAN+rVV10 is typically 25 to 35% too narrow, by our tests."], "values": {"r²SCAN_gap_without_the_coupling_eV": 3.06, "r²SCAN_gap_with_the_coupling_eV": 2.96, "valence_top_at": "Γ", "conduction_bottom_at": "Γ", "valence_spin_splitting_meV": 0, "valence_spin_splitting_coefficient_α_eV_Å": "under 0.05", "conduction_spin_splitting_meV": 0, "conduction_spin_splitting_coefficient_α_eV_Å": "under 0.05"}, "structure": {"cell": {"a": 6.971, "c": 9.826}, "sites": [["Rb", "4b", 0, 0.5, 0], ["Si", "2a", 0, 0, 0.2477], ["Br", "2a", 0, 0, 0.4947], ["Cl", "2a", 0, 0, 0.0217], ["Cl", "8c", 0.2256, 0.2256, 0.2497]], "relaxed_in": "r²SCAN+rVV10", "starting_structure": "a calculated one from the Alexandria database"}, "ground_state": {"method": "r²SCAN+rVV10", "program": "dft", "energy_above_hull_meV_per_atom": 18, "magnetic_order": "none"}, "notes_on_the_results": {"notes": ["Without the coupling, neither edge is a threefold level that lies clear of the other bands, so no split-off energy is given.", "Spins at the valence edge: the band's two branches lie within 1 meV of each other. Near Γ they have no splitting that is linear in k, or one with a coefficient under 0.05 eV Å. The fit gives about 0.007, which is too small to be resolved here.", "Spins at the conduction edge: the band's two branches lie within 1 meV of each other. Near Γ they have no splitting that is linear in k, or one with a coefficient under 0.05 eV Å. The fit gives about 0.020, which is too small to be resolved here."]}, "run_times": {"this_property": ["r²SCAN single point, 2 runs (9 atoms): 9 s (75 k-points) and 15 s (192 k-points) on 4 vCPUs (Intel Xeon).", "r²SCAN single point with band energies, 2 runs (9 atoms, 75 k-points): 9 s (bands at 3 k-points) and 16 s (bands at 34 k-points) on 4 vCPUs (Intel Xeon).", "r²SCAN+SOC single point with band energies (9 atoms, 75 k-points, with a search for the band edges over many further k-points): 27 s on 16 vCPUs (Intel Xeon).", "Together these used 10 vCPU-minutes."]}}